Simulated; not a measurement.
{"formula": "C12H7NO3", "space_group": "P-1", "property": "relaxed structure and formation energy", "method": {"name": "r²SCAN+rVV10", "program": "dft", "known_error": "On molecular and organic crystals with hydrogen in our tests, none with a Hubbard U, it put 14 formation energies 0.1 eV per atom below their measured enthalpies, and made volumes 5% too small, on average. Its competing phases and elements may have used any of our builds. Put on one zero, their energies agreed within 0.13 meV per atom in nine of ten, but about one magnetic run in fifty ended in another state."}, "notes": ["The hull is built from a list of measured and predicted phases of these elements, in the same method. Most of those were relaxed by a learned potential and then loosely by DFT, which in a few left the potential's cell as it was.", "The formation energy leaves out zero-point energy, which matters with so much hydrogen.", "The cohesive energy is relative to free atoms, and not to free molecules.", "An organic compound can lie far above the hull and still keep, since its bonds change only over high barriers.", "The groups are judged by their atoms' distances, and leave out bonds to metals.", "A label such as C1 counts that element's sites, in the structure's order.", "The formation energy is relative to graphite, H₂ molecules, O₂ molecules and N₂ molecules.", "Our list of phases has no other structure of this formula, so none was compared.", "In a crystal of molecules, the gap in r²SCAN+rVV10 was typically 35 to 45% narrower than by G₀W₀ in our tests."], "structure": {"cell": {"a": 6.782, "b": 6.851, "c": 10.42, "alpha": 75.25, "beta": 85.83, "gamma": 69.08}, "sites": [["C", "2i", 0.0055, 0.1876, 0.3176], ["C", "2i", 0.0122, 0.6951, 0.2668], ["C", "2i", 0.0221, 0.2084, 0.1823], ["C", "2i", 0.0651, 0.7322, 0.0335], ["C", "2i", 0.1471, 0.6914, 0.1606], ["C", "2i", 0.15, 0.7417, 0.9025], ["C", "2i", 0.1524, 0.2215, 0.9831], ["C", "2i", 0.1956, 0.7829, 0.6314], ["C", "2i", 0.2023, 0.2586, 0.7551], ["C", "2i", 0.2916, 0.2139, 0.8802], ["C", "2i", 0.35, 0.7139, 0.8487], ["C", "2i", 0.3706, 0.7351, 0.7129], ["H", "2i", 0.0705, 0.6604, 0.367], ["H", "2i", 0.1411, 0.1517, 0.3797], ["H", "2i", 0.2196, 0.796, 0.526], ["H", "2i", 0.3129, 0.6567, 0.1778], ["H", "2i", 0.4592, 0.174, 0.8932], ["H", "2i", 0.4859, 0.6782, 0.9109], ["H", "2i", 0.4767, 0.2853, 0.3323], ["O", "2i", 0.2067, 0.1846, 0.1134], ["O", "2i", 0.2624, 0.2994, 0.5311], ["O", "2i", 0.4706, 0.7841, 0.3379], ["N", "2i", 0.3407, 0.2576, 0.642]], "relaxed_in": "r²SCAN+rVV10", "before_relaxation": {"source": "a measured one from the Crystallography Open Database", "space_group": "P-1", "cell": {"a": 6.886, "b": 7.106, "c": 10.591, "alpha": 75.23, "beta": 84.72, "gamma": 69.46}, "sites": [["C", "2i", 0.0078, 0.1889, 0.3088], ["C", "2i", 0.0103, 0.6961, 0.2658], ["C", "2i", 0.0231, 0.2093, 0.1756], ["C", "2i", 0.0614, 0.7326, 0.0362], ["C", "2i", 0.1421, 0.6931, 0.1594], ["C", "2i", 0.1441, 0.7425, 0.9049], ["C", "2i", 0.1511, 0.2227, 0.9768], ["C", "2i", 0.1881, 0.784, 0.6381], ["C", "2i", 0.1998, 0.2584, 0.7526], ["C", "2i", 0.288, 0.2153, 0.8735], ["C", "2i", 0.3403, 0.7164, 0.848], ["C", "2i", 0.3591, 0.7373, 0.7149], ["H", "2i", 0.066, 0.669, 0.345], ["H", "2i", 0.128, 0.154, 0.359], ["H", "2i", 0.207, 0.799, 0.549], ["H", "2i", 0.288, 0.662, 0.173], ["H", "2i", 0.434, 0.183, 0.883], ["H", "2i", 0.459, 0.679, 0.903], ["H", "2i", 0.499, 0.283, 0.319], ["O", "2i", 0.2069, 0.1861, 0.1047], ["O", "2i", 0.2601, 0.2964, 0.531], ["O", "2i", 0.4776, 0.7835, 0.3446], ["N", "2i", 0.337, 0.2569, 0.6383]]}}, "values": {"formation_energy_eV_per_atom": -0.085, "energy_above_hull_meV_per_atom": 370, "cohesive_energy_eV_per_atom": 5.4, "band_gap_eV": 2.14, "gap_is_direct": false, "least_direct_gap_eV": 2.21, "density_g_per_cm3": 1.62, "volume_Å3_per_atom": 9.51, "magnetic_order": "none", "covalent_groups_of_non_metals_per_formula_unit": {"C12H7NO3": 1}, "dimensions_of_bonding": 0, "is_polar": false, "nearest_neighbours_Å": {"C–H": 1.08, "O–N": 1.23, "C–C": 1.37, "C–O": 1.37}, "neighbours": {"C1, C2, C5, C8, C10, C11 and C12": "1 H at 1.08 Å and 2 C at 1.37 to 1.40 Å (C–C–C 115 to 122°)", "C3 and C7": "1 O at 1.37 to 1.38 Å and 2 C at 1.37 to 1.41 Å", "C4 and C6": "3 C at 1.40 to 1.44 Å", "C9": "2 C at 1.39 and 1.40 Å and 1 N at 1.45 Å", "H1, H2, H3, H4, H5, H6 and H7": "1 C at 1.08 Å", "O1": "2 C at 1.37 and 1.38 Å (106° apart)", "O2 and O3": "1 N at 1.23 Å", "N": "2 O at 1.23 Å (124° apart) and 1 C at 1.45 Å"}, "lowest_mixture_of_other_formulas": [{"formula": "C", "share_of_atoms": 0.5}, {"formula": "(NH4)2CO3·H2O", "space_group": "Pnma", "share_of_atoms": 0.37, "formation_energy_eV_per_atom": -0.855, "structure_is_from": "OQMD"}, {"formula": "H2O", "space_group": "R-3", "share_of_atoms": 0.13, "formation_energy_eV_per_atom": -1.067, "structure_is_from": "the Materials Project"}], "energy_above_that_mixture_meV_per_atom": 370}, "measured": ["Measured at 293 K: a = 6.886 Å, b = 7.106 Å, c = 10.591 Å, α = 75.23°, β = 84.72° and γ = 69.46° (Chaloner et al., Acta Crystallographica C, 1995; COD 2004253). The relaxed volume is 6.8% smaller. In the measured cell, the relaxed fractional coordinates put every atom but H within 0.10 Å of its measured place, and every H within 0.26 Å. A measured place of H is often rough, above all where it was found with X-rays, which hardly see H and put it too near the atom that it is bonded to.", "Measured: volume 10.20 Å³/atom (293 K, diffraction)."], "notes_on_the_results": {"notes": ["DFT reaches this structure both by itself and after a learned potential has taken the relaxation's first steps. No distortion of lower symmetry was looked for, except any that an order of spins or orbitals brings, so the crystal may be unstable against one.", "Its volume ends 7% smaller than in the measured structure from which it began. The calculation leaves out thermal and zero-point expansion.", "The strongest bonds, judged by their lengths, form separate C₁₂H₇O₃N groups, and the shortest contact between those is H–H at 2.23 Å. Between atoms other than H it is O–O at 3.17 Å.", "No moments survive from a start with parallel spins.", "The band gap is indirect, from a point near k = (0.36, −0.11, 0.33) to Γ. The least direct gap lies at a point near k = (0.25, −0.06, 0.14). Here k is in the reciprocal axes of the conventional cell."]}, "run_times": {"relaxation_and_ground_state": ["The learned potential PET-MAD, first guess at the structure, which DFT may not use (46 atoms): 39 s on 4 vCPUs (AMD EPYC).", "r²SCAN+rVV10 single point, 2 runs (46 atoms, spin-polarised): 10 s (18 k-points) and 10 s (24 k-points) on 16 vCPUs (AMD EPYC).", "r²SCAN+rVV10 relaxation, 5 runs (46 atoms): from 10 s (24 k-points, 2 steps) to 18 s (18 k-points, 12 steps) on 16 vCPUs (AMD EPYC), summing to 68 s.", "r²SCAN+rVV10 single point with band energies, 3 runs (46 atoms, 24 k-points): from 6 s (bands at 15 k-points) to 15 s (bands at 87 k-points) on 16 vCPUs (AMD EPYC), summing to 35 s.", "Together these used 35 vCPU-minutes."]}}